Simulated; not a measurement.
{"formula": "NaAuP", "space_group": "C2/m", "property": "Mössbauer parameters", "of": {"nucleus": "197Au"}, "method": {"name": "r²SCAN", "program": "dft", "known_error": "Those of linear gold(I) were 11 to 38% too small, and those of square-planar gold(III) up to 1.9 mm/s off, most of all where the measured one is near zero."}, "notes": ["Spin–orbit coupling is left out, which can move the gradients at and beside Au. In our tests it moved some heavy elements' by next to nothing, and Bi's in Bi₂Se₃ by over half.", "The line was fitted to shifts from −1.47 to +2.45 mm/s, so one outside that range may be further off."], "structure": {"cell": {"a": 9.089, "b": 5.723, "c": 6.083, "beta": 125.04}, "sites": [["Na", "4i", 0.1225, 0, 0.358], ["Au", "4e", 0.25, 0.25, 0], ["P", "4i", 0.4942, 0, 0.3101]], "relaxed_in": "r²SCAN", "starting_structure": "a calculated one from the Open Quantum Materials Database"}, "values": {"sites": {"Au": {"isomer_shift_mm_per_s": null, "quadrupole_splitting_mm_per_s": -6.12, "Vzz_1e21_V_per_m2": -52.7, "asymmetry": 0.77, "Vzz_axis": "towards a neighbouring P"}}}, "ground_state": {"method": "r²SCAN", "program": "dft", "energy_above_hull_meV_per_atom": 38, "magnetic_order": "none"}, "notes_on_the_results": {"notes": ["The parameters are for atoms at rest. Velocities are for the γ ray of 77.3 keV. The splitting has the sign of eQVzz, for the ground level's tabulated quadrupole moment Q of +547 mb (Stone, IAEA, INDC(NDS)-0833, 2021).", "At Au the isomer shift comes out as +3.71 mm/s.", "By Löwdin's projections in the DFT code, Au's d orbitals hold 9.69 electrons, and dxy + dx²−y² − (dxz + dyz)/2 − dz² is +0.21, with z along the axis of Vzz. These counts move charge from anions to cations, so they compare only between sites with like neighbours, and to about 0.03 electron. A positive imbalance makes Vzz more positive, but uneven p orbitals, which aren't counted, often outweigh it.", "The isomer shift is against a source in Pt, from the density at the nucleus by a straight line that is fitted to the measured shifts of 12 sites. It misses those by nearly a fifth of their range, so the shift isn't given as a value."]}, "run_times": {"this_property": ["r²SCAN single point with electric field gradients (6 atoms, 2,940 k-points): 50 s on 4 vCPUs (Intel Xeon).", "r²SCAN single point with electric field gradients on a coarser k-mesh as a check (6 atoms, 1,452 k-points): 88 s on 4 vCPUs (Intel Xeon).", "r²SCAN single point (6 atoms, 648 k-points): 58 s on 4 vCPUs (Intel Xeon).", "Together these used 13 vCPU-minutes."]}}